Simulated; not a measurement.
{"formula": "ZnHfO3", "space_group": "R-3c", "property": "Seebeck coefficient against doping and temperature", "of": {"carriers": "holes"}, "method": {"name": "Boltzmann equation at a constant relaxation time, on HSE06's bands with spin–orbit coupling, as our own script fitted them to its levels and r²SCAN's", "program": "The DFT code and BoltzTraP2 26.3.1", "known_error": "In our only tests with gaps over 1 eV in r²SCAN, on three oxides and TiCoSb, whose gaps reach 2.2 eV, it fell short of all 14 measured coefficients, typically by a third."}, "notes": ["BoltzTraP2 interpolated the bands from 110 k-points that symmetry leaves distinct, and misses further points near the edges by about 3 meV.", "Each mass is that of one parabolic band with as many holes and the same conductivity or Seebeck coefficient.", "The values without an axis are for grains of all orientations side by side.", "While one sign of carrier conducts, the coefficient depends on how the relaxation time changes with energy, and not on its length. The second set of values has scattering in proportion to the density of states, which in doped crystals missed measurements by more, nearly always falling short, and sometimes had the wrong sign.", "Doping only moves the Fermi level in the static crystal's bands, which is crude at 10²¹ per cm³. Phonon drag and polarons are left out, and whether the crystal can be so doped or so heated isn't calculated.", "The remaining notes are on the crystal's structure and ground state.", "The gap in r²SCAN is typically 20 to 30% too narrow, by our tests."], "caution": "Some of these results are doubtful; see the notes after them.", "values": {"net_doping_per_cm3": [1e+18, 1e+19, 1e+20, 1e+21], "seebeck_coefficient_microvolt_per_K": {"300 K": [644, 446, 251, 87], "600 K": [749, 551, 355, 180], "900 K": [825, 627, 430, 244]}, "seebeck_coefficient_with_scattering_by_density_of_states_microvolt_per_K": {"300 K": [596, 398, 203, 27], "600 K": [675, 477, 279, 94], "900 K": [735, 537, 340, 151]}, "seebeck_coefficient_by_axis_microvolt_per_K": {"a": {"300 K": [644, 446, 251, 84], "600 K": [746, 548, 352, 177], "900 K": [821, 623, 426, 240]}, "c": {"300 K": [643, 445, 252, 107], "600 K": [766, 568, 373, 199], "900 K": [848, 650, 453, 267]}}, "conductivity_over_relaxation_time_1e18_per_ohm_m_s": {"300 K": [0.021, 0.21, 2.0, 16], "600 K": [0.016, 0.16, 1.5, 13], "900 K": [0.012, 0.12, 1.2, 11]}, "conductivity_over_relaxation_time_by_axis_1e18_per_ohm_m_s": {"a": {"300 K": [0.028, 0.28, 2.7, 22], "600 K": [0.021, 0.21, 2.0, 18], "900 K": [0.016, 0.16, 1.6, 15]}, "c": {"300 K": [0.0069, 0.069, 0.67, 5.7], "600 K": [0.0056, 0.056, 0.56, 5.1], "900 K": [0.0048, 0.048, 0.48, 4.6]}}, "fermi_level_below_the_valence_band_top_eV": {"300 K": [-0.13, -0.07, -0.01, 0.09], "600 K": [-0.33, -0.21, -0.09, 0.05], "900 K": [-0.56, -0.38, -0.2, -0.01]}, "conductivity_mass_in_electron_masses": {"300 K": [1.4, 1.4, 1.4, 1.7], "600 K": [1.8, 1.8, 1.8, 2.1], "900 K": [2.3, 2.3, 2.3, 2.5]}, "seebeck_mass_in_electron_masses": {"300 K": [3.2, 3.2, 3.2, 3.1], "600 K": [3.6, 3.6, 3.6, 4.0], "900 K": [4.3, 4.3, 4.4, 4.6]}, "highest_power_factor_over_relaxation_time_1e10_W_per_m_K2_s": {"300 K": 16, "600 K": 43, "900 K": 67}, "doping_at_that_power_factor_per_cm3": {"300 K": 3e+20, "600 K": 1e+21, "900 K": 1e+21}, "seebeck_coefficient_at_that_power_factor_microvolt_per_K": {"300 K": 160, "600 K": 180, "900 K": 244}, "gap_of_these_bands_eV": 5.24}, "structure": {"cell": {"a": 5.321, "c": 14.444}, "sites": [["Zn", "6a", 0, 0, 0.25], ["Hf", "6b", 0, 0, 0], ["O", "18e", 0.3599, 0, 0.25]], "relaxed_in": "r²SCAN", "starting_structure": "a calculated one from the Open Quantum Materials Database"}, "ground_state": {"method": "r²SCAN", "program": "dft", "energy_above_hull_meV_per_atom": 79, "magnetic_order": "none"}, "notes_on_the_results": {"notes": ["The bands are r²SCAN's, corrected by a fit to HSE06's own levels at 40 k-points. Near the edges the fit misses a point that is left out of it by about 6 meV, on average.", "The bands have a gap of 5.24 eV, against a gap of 4.11 eV in r²SCAN with spin–orbit coupling.", "Within 0.3 eV of their top, the valence bands have maxima at Γ (one valley), at Γ (one valley, 0.03 eV lower), at a point near k = (0, 0.06, 0.05) (one valley, 0.16 eV lower), at Γ (one valley, 0.21 eV lower) and further off at other points. Here k is in the reciprocal axes of the conventional cell. Valleys with a barrier of under 15 meV between them count as one.", "The highest power factor is sought among the dopings of 10¹⁷ to 10²¹ per cm³ that give the coefficient the carriers' own sign, and leave the Fermi level within 0.5 eV of the gap. At 600 and 900 K it is still rising at one of those limits."]}, "run_times": {"this_property": ["r²SCAN+SOC single point with band energies, 3 runs (10 atoms, 108 k-points): from 15 s (bands at 67 k-points) to 16 s (bands at 21 k-points) on 16 vCPUs (Intel Xeon), summing to 47 s.", "r²SCAN+SOC single point with band energies, 2 runs (10 atoms, 108 k-points): 11 s (bands at 10 k-points) and 19 s (bands at 6 k-points) on 4 vCPUs (Intel Xeon).", "Gaussian-process model of a hybrid's correction to the bands, 3 runs: 2 s each on 4 vCPUs (AMD EPYC), summing to 6 s.", "HSE06+SOC single point with band energies, 2 runs (10 atoms, 50 k-points, light settings): 98 s (bands at 12 k-points) and 2.6 min (bands at 18 k-points) on 16 vCPUs (Intel Xeon).", "BoltzTraP2, band interpolation and Boltzmann transport (10 atoms, 8 bands, 110 irreducible k-points): 9 s on 4 vCPUs (AMD EPYC).", "BoltzTraP2, band interpolation and search for valleys (10 atoms, 8 bands, 110 irreducible k-points): 4 s on 4 vCPUs (AMD EPYC).", "Together these used 84 vCPU-minutes."]}}